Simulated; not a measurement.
{"formula": "C10H7NO2", "space_group": "P-1", "property": "spin–orbit splittings at the band edges", "method": {"name": "r²SCAN with spin–orbit coupling", "program": "dft", "known_error": "In our tests on 11 semiconductors with no atom heavier than tellurium, r²SCAN's split-off energies were typically 5% under the measured ones (in Carrier and Wei, arXiv:cond-mat/0403409), while its gaps are usually too narrow, and its spin splittings have had only one test against measurement (Sakano et al., arXiv:1205.3005)."}, "notes": ["The bands, and so the gap, were made self-consistent with spin–orbit coupling, with no atom moved.", "The crystal has an inversion, which with time reversal keeps every level twofold, so no band's spins are split.", "Coordinates of k are in the reciprocal axes of the conventional cell."], "caution": "The crystal's structure or ground state is in some doubt; see the notes after the results.", "values": {"r²SCAN_gap_without_the_coupling_eV": 1.8, "r²SCAN_gap_with_the_coupling_eV": 1.8, "valence_top_at": "zone-boundary point k = (0.5, 0, 0)", "conduction_bottom_at": "zone-boundary point k = (0, 0.5, 0)", "valence_spin_splitting_meV": 0, "valence_spin_splitting_coefficient_α_eV_Å": 0, "conduction_spin_splitting_meV": 0, "conduction_spin_splitting_coefficient_α_eV_Å": 0}, "structure": {"cell": {"a": 5.388, "b": 7.044, "c": 10.239, "alpha": 85.42, "beta": 83.71, "gamma": 81.76}, "sites": [["C", "2i", 0.0163, 0.3319, 0.1427], ["C", "2i", 0.0418, 0.2706, 0.3781], ["C", "2i", 0.0813, 0.8244, 0.1912], ["C", "2i", 0.1342, 0.1642, 0.6119], ["C", "2i", 0.1499, 0.2551, 0.2471], ["C", "2i", 0.1775, 0.0788, 0.8145], ["C", "2i", 0.1928, 0.1833, 0.48], ["C", "2i", 0.2043, 0.632, 0.5994], ["C", "2i", 0.2268, 0.5719, 0.8334], ["C", "2i", 0.3348, 0.553, 0.7044], ["H", "2i", 0.1003, 0.3153, 0.0426], ["H", "2i", 0.2562, 0.0159, 0.9035], ["H", "2i", 0.2916, 0.619, 0.4997], ["H", "2i", 0.3389, 0.179, 0.2297], ["H", "2i", 0.3345, 0.5136, 0.9143], ["H", "2i", 0.3821, 0.1187, 0.4471], ["H", "2i", 0.5232, 0.4762, 0.6873], ["O", "2i", 0.0961, 0.7712, 0.3241], ["O", "2i", 0.2572, 0.791, 0.1091], ["N", "2i", 0.2985, 0.0736, 0.6979]], "relaxed_in": "r²SCAN+rVV10", "starting_structure": "a measured one from the Crystallography Open Database"}, "ground_state": {"method": "r²SCAN+rVV10", "program": "dft", "energy_above_hull_meV_per_atom": 269, "magnetic_order": "none"}, "notes_on_the_results": {"notes": ["Without the coupling, neither edge is a threefold level that lies clear of the other bands, so no split-off energy is given.", "The remaining notes are on the crystal's structure and ground state.", "Its volume ends 7% smaller than in the measured structure from which it began. The calculation leaves out thermal and zero-point expansion.", "In our tests on crystals of molecules, so narrow a gap in r²SCAN+rVV10 was typically 25 to 40% narrower than HSE06's, which may itself be too narrow."]}, "run_times": {"this_property": ["r²SCAN single point, 2 runs (40 atoms): 9 s (30 k-points) and 14 s (112 k-points) on 16 vCPUs (Intel Xeon).", "r²SCAN single point with band energies, 3 runs (40 atoms, 30 k-points): from 7 s (bands at 30 k-points) to 14 s (bands at 59 k-points) on 16 vCPUs, summing to 34 s.", "r²SCAN+SOC single point with band energies (40 atoms, 30 k-points, with a search for the band edges over many further k-points): 30 s on 16 vCPUs (Intel Xeon).", "Together these used 23 vCPU-minutes."]}}